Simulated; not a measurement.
{"formula": "CaAgZn5", "space_group": "Pnma", "property": "electric field gradients and quadrupole couplings", "method": {"name": "r²SCAN", "program": "dft", "known_error": "In our tests on 74 crystals, 83 quadrupole couplings of various elements lay typically 10% from the measured ones, and within 25% four times in five, though small ones can be far off."}, "notes": ["The gradients are for atoms at rest. Vzz is the tensor's principal value of largest size. A coupling is the size of eQVzz/h, for the isotope's tabulated quadrupole moment Q (Stone, IAEA, INDC(NDS)-0833, 2021). A site's number counts its element's sites in the structure's order."], "caution": "Some of these results are doubtful; see the notes after them.", "values": {"sites": {"Ca": {"Vzz_1e21_V_per_m2": 0.65, "asymmetry": 0.4, "isotope": "43Ca", "quadrupole_coupling_size_MHz": 0.639, "highest_NQR_line_MHz": 0.135}, "Ag": {"Vzz_1e21_V_per_m2": -3.16, "asymmetry": 0.6}, "Zn1": {"Vzz_1e21_V_per_m2": -3.71, "asymmetry": 0.67, "Vzz_axis": "at 31° to its shortest bond (to Zn)", "isotope": "67Zn", "quadrupole_coupling_size_MHz": 10.9, "highest_NQR_line_MHz": 3.06}, "Zn2": {"Vzz_1e21_V_per_m2": -2.04, "asymmetry": 0.58, "Vzz_axis": "at 32° to its shortest bond (to Zn)", "isotope": "67Zn", "quadrupole_coupling_size_MHz": 6.03, "highest_NQR_line_MHz": 1.71}, "Zn3": {"Vzz_1e21_V_per_m2": -4.99, "asymmetry": 0.41, "Vzz_axis": "towards a neighbouring Ag", "isotope": "67Zn", "quadrupole_coupling_size_MHz": 14.7, "highest_NQR_line_MHz": 4.28}, "Zn4": {"Vzz_1e21_V_per_m2": -1.36, "asymmetry": 0.45, "Vzz_axis": "towards a neighbouring Zn", "isotope": "67Zn", "quadrupole_coupling_size_MHz": 4.01, "highest_NQR_line_MHz": 1.16}}}, "structure": {"cell": {"a": 8.378, "b": 5.166, "c": 10.777}, "sites": [["Ca", "4c", 0.2388, 0.25, 0.0626], ["Ag", "4c", 0.3622, 0.25, 0.3624], ["Zn", "4c", 0.0898, 0.25, 0.5172], ["Zn", "4c", 0.1889, 0.25, 0.7505], ["Zn", "4c", 0.443, 0.25, 0.6016], ["Zn", "8d", 0.063, 0.0078, 0.3124]], "relaxed_in": "r²SCAN", "starting_structure": "a guess, made by putting other elements into another crystal's structure, and relaxing or resizing it with learned potentials"}, "ground_state": {"method": "r²SCAN", "program": "dft", "energy_above_hull_meV_per_atom": 0, "magnetic_order": "none"}, "notes_on_the_results": {"notes": ["At Zn2, a coarser mesh of k-points changes the gradient by 7%.", "At Zn4, a coarser mesh of k-points changes the gradient by 13%.", "At Ca and Ag, a coarser mesh of k-points may change the gradient by up to a quarter, or by 0.04 × 10²¹ V/m² where it is small."]}, "run_times": {"this_property": ["r²SCAN single point with electric field gradients, 2 runs (28 atoms): 35 s (120 k-points) and 93 s (240 k-points) on 16 vCPUs (Intel Xeon)."]}}